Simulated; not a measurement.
{"formula": "K3InV2O8", "space_group": "P-3m1", "property": "orbital make-up of the electronic states", "method": {"name": "r²SCAN, with Löwdin's projections of the states", "program": "our DFT code", "known_error": "In our tests on 61 crystals, our DFT code and VASP agreed within 0.05 eV on a centre and 1 point on a share nine times in ten, but another choice of orbitals often changes a share by 10 to 60% of itself, and typically moves a centre by 0.1 eV, or by 0.3 for an early metal's d and 0.7 for a metal's p."}, "notes": ["Our DFT code projects the states on free atoms' orbitals, made orthogonal by Löwdin's method, and our own script averages over energy, so counts and shares are approximate.", "A shell's centre is the mean energy of the middle 80% of its filled states, over all its element's atoms, and its marks are the means around their 10% and 90% points. Its count includes its share of the bonds, so a formally empty shell has one too.", "What a shell has below the lowest energy that is counted, as in the 2s bands of N, O and F, is left out, so its count can be short.", "Energies are from the valence-band top, and states are counted down to −12 eV, or −17 for K 3p and In 5s. A shell may have gaps between its marks, so its centre is a mean and needn't be a level. Weight in a distant band can pull a mark far out, and the centre too.", "The shares of the highest filled and the lowest empty state are means over any states that are degenerate with them. Those within 0.3 eV can differ, since a flatter band nearby can outweigh that state.", "The rest of the states lies in shells that aren't named, such as most elements' outer s, or in no orbital, as between the atoms. Most metals' empty p shells aren't projected on, so their neighbours' counts and shares take in part of that weight.", "These states are calculated without spin–orbit coupling, which would split In 5p.", "The remaining notes are on the crystal's structure and ground state.", "In a chromate or an alkali metal's vanadate, the gap in r²SCAN can be too wide, as four were by 15 to 23% in our tests."], "structure": {"cell": {"a": 5.795, "c": 7.442}, "sites": [["K", "1a", 0, 0, 0], ["K", "2d", "1/3", "2/3", 0.3191], ["In", "1b", 0, 0, 0.5], ["V", "2d", "1/3", "2/3", 0.7545], ["O", "2d", "1/3", "2/3", 0.9753], ["O", "6i", 0.1715, 0.8285, 0.6733]], "relaxed_in": "r²SCAN", "starting_structure": "a calculated one, made by putting other elements into a structure from the Materials Project or the Crystallography Open Database and relaxing it with the learned potential PET-OMat"}, "values": {"filled_shells": {"K 3p": {"electrons_per_atom": 6.0, "centre_eV": -11.26, "lower_mark_eV": -11.4, "upper_mark_eV": -11.2}, "In 5s": {"electrons_per_atom": 0.5, "centre_eV": -5.21, "lower_mark_eV": -5.3, "upper_mark_eV": -4.7}, "In 5p": {"electrons_per_atom": 0.7, "centre_eV": -3.52, "lower_mark_eV": -4.5, "upper_mark_eV": -1.8}, "V 3d": {"electrons_per_atom": 3.0, "centre_eV": -2.76, "lower_mark_eV": -3.9, "upper_mark_eV": -2.1}, "O 2p": {"electrons_per_atom": 4.9, "centre_eV": -1.71, "lower_mark_eV": -3.6, "upper_mark_eV": -0.3}}, "shares_within_0.3_eV_of_the_valence_band_top_percent": {"O 2p": 98, "V 3d": 1, "the rest": 1}, "shares_within_0.3_eV_of_the_conduction_band_bottom_percent": {"V 3d": 66, "O 2p": 22, "In 5s": 4, "In 5p": 1, "the rest": 7}, "shares_of_the_highest_filled_state_percent": {"O 2p": 99, "the rest": 1}, "shares_of_the_lowest_empty_state_percent": {"V 3d": 64, "O 2p": 17, "In 5s": 10, "the rest": 9}}, "ground_state": {"method": "r²SCAN", "program": "our DFT code", "energy_above_hull_meV_per_atom": 0, "magnetic_order": "none"}, "notes_on_the_results": {"notes": ["The highest energy at which K 3p holds most of the states is −11.13 eV, and the next band begins 5.85 eV above that."]}, "run_times": {"this_property": ["Our DFT code, r²SCAN single point with density of states (14 atoms, 100 k-points, 968-point k-mesh for the density of states): 18 s on 16 vCPUs (Intel Xeon)."]}}